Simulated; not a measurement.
{"property": "capture of carriers at a defect's level", "host": "4H-SiC", "formula": "SiC", "space_group": "P6_3mc", "defect": "F on a site of C next to Ti on a site of Si", "symbol": "F_C–Ti_Si", "level": "(0/-1)", "lies_on": "the hexagonal site of Si and the quasi-cubic site of C", "series": ["Capture at the levels of F_C–Ti_Si in 4H-SiC", "Capture at the (0/-1) level of F_C in 4H-SiC, alone and with a neighbouring defect", "Capture at the (0/-1) level of Ti_Si in 4H-SiC, alone and with a neighbouring defect"], "method": "Every value is calculated by DFT, and not measured, in our plane-wave PAW DFT code. Each is under its method's name: the screened hybrid HSE06; DD-r²SCAN, which is r²SCAN with a share of 1/ε∞ = 0.151 of unscreened exact exchange; the middle-range hybrid HISS; or plain r²SCAN, whose gap is too narrow. The cell has 160 sites, on r²SCAN's lattice, with a shifted 2×2×2 k-mesh and smooth cutoffs centred on 510 eV (HSE06 and HISS) and 570 eV (DD-r²SCAN and r²SCAN). Each charge's start came from a search of many sites, shapes and spins in r²SCAN and HSE06, on an earlier build. HSE06 relaxed those starts. To find two states that a downhill path joins, one charge's structure is then given the other charge and relaxed. Each method relaxed both states at those spins, and followed each along the line through the minima, with closed shells kept unpolarised. Lower electronic states were searched for at both minima's structures, and not at the other points. The points take a looser SCF tolerance than the default, which moved a test's energy by under 0.2 meV. Where the carrier leaves its orbital on the defect, the difference of the two curves is extended as a straight line. Levels have Kumagai and Oba's correction (Phys. Rev. B 89, 195205), and count from that method's own band edges. The ions beyond the cell are added, as a second vibration that a point charge displaces, to the relaxation energies, Huang–Rhys factors, light, barriers and cross-sections. Cross-sections follow Alkauskas, Yan and Van de Walle (Phys. Rev. B 90, 075202), on each method's anharmonic curves. All take HSE06's electron–phonon coupling with the bands within 26 meV of the edge, uncorrected for the cell's charge, and a point charge's Sommerfeld factor at HSE06's harmonic mean mass. That analysis is by our own code. There is no spin–orbit coupling, dispersion term, vibrational entropy or narrowing of the gap by vibrations.", "lab_check": {"result": "This kind missed most of the marks that were set before it was compared with measurements. Only its levels passed. The figures are HSE06's, mostly for Si, Ge and GaN, and no gate oxide or silicon nitride was checked.", "levels": "Passed in HSE06 and DD-r²SCAN, and missed in the other two. 55 of 57 were found, and missed by 0.13 eV on average (10% of the gap), and by up to 0.67. DD-r²SCAN's missed by 0.13, HISS's by 0.18 and r²SCAN's by 0.28. Differences within a host missed by 0.14 eV, which is 90% of their mean size, though those over 0.2 eV had the right sign in 93% of pairs. The only three in oxides (Ga₂O₃ and ZnO) were all about 0.4 eV too shallow (34 to 71% of their depth). HSE06's gaps of GaN and AlN are 8% too narrow, and the other hybrids' 5 to 16% too wide. Oxides' gaps may be further off.", "relaxation_energies": "Missed. 20 were too large by 0.17 eV on average (53% of the measured mean), as an offset and not a factor, and the other hybrids' were larger still. In GaN about 0.07 eV of that comes from how the measured ones are defined. Changes within a host were good to 28%, and those over 0.1 eV had the right sign in 96% of pairs. Ten phonon energies were 37% too low, largely as they leave out the ions beyond the cell.", "light": "Missed. All 16 energies were too low, by 0.45 eV on average (17%; DD-r²SCAN's missed by 12% and HISS's by 11%) and by up to 1.3 in ZnO, though changes over 0.2 eV within a host all had the right sign. Ten widths in GaN were within 11% on average, but their order was unreliable.", "cross_sections": "Missed badly. 30 of 44 got a value. The 16 that release under three times their relaxation energy were off by a median factor of 10, and by up to 10⁵. The other 14 were off by a median factor of about 6,000, and by up to 10¹⁰ or more, nearly all too low, as were all 7 at attractive centres.", "barriers": "Missed. The cross-sections' own had a value for only 11, which missed by 0.02 eV on average, or as much as their size. Of the 16 classical barriers on the curves, 8 were under 0.1 eV, and the rest were 0.12 to 2.3 eV. So a high barrier or a small cross-section here doesn't show that the real capture is slow."}, "known_error": "A random sample, of 69 levels of 25 defects, was repeated in HSE06 in a cell about twice as large, at one k-point. In gaps over 2 eV the levels moved by 0.3% of the gap on average, the relaxation energies by 1.5% of their mean and the barriers by 5% of theirs. In narrower gaps those were 1.3%, 7% and 27%, the last mostly in a few cases. Cross-sections typically moved under twofold, but at worst by over 10⁵ (in Ge). By the later, fuller set of those repeats, about one in nine distances between the minima, and one in seven Huang–Rhys factors, moved by 10% or more. Searching 26 crossings in all coordinates changed their barriers by about 20% of their mean, and lowered 5 by over 0.1 eV. In a small cell, VASP's HSE06 repeated 172 sums of the two relaxation energies to 0.3% of their mean in the wider gaps, and to 0.5% in the narrower. In one more it ended in another electronic state, and was 55% higher. A barrier that rests on an extended curve is rough. Searching 61 defects again, with three times the random moves, found a lower state at 7 of their 183 stable charges (4%).", "definitions": "Q is the mass-weighted distance along the straight line from the higher charge's minimum (x = 0) to the lower's (x = 1). A charge's relaxation energy is its energy at the other's structure above its own minimum. Its phonon energy is from the cell's curvature along Q about that minimum, and its Huang–Rhys factor counts the phonons in its relaxation. A barrier on the curves is the least classical energy at which the two states meet, with the carrier at its band's edge. Tunnelling or a crossing off the line can make a real activation energy far lower, and a repulsive centre's field adds to it. Marcus's is (released − λ)²/4λ, for the mean relaxation energy λ, where the two are within twofold. A capture is inverted if it releases more than the final charge's relaxation energy. Light's energies are vertical ones, between the level and that band's edge. They're given where they lie in the gap and both charges keep the carrier on the defect, and don't show that it glows. A width is at half height, for a Gaussian. It takes one vibration along the line for all those in the cell, and so is narrower than they would give wherever soft and stiff ones both take part. A cross-section is for direct capture by many phonons alone, into one final structure, and is the coefficient over √(3kT/m), with the density-of-states mass. It leaves out capture through excited or hydrogen-like states, other vibrations, Auger capture and light, so a real one can be far larger. The carrier is taken to be in its band, though many oxides trap holes by themselves. A host's atom between the sites, with an empty site beside it, has sometimes just swung aside by about 1 Å, with its bonds whole. A small v is a vacancy.", "notes_with_values_in_HSE06_unless_they_name_another_method": ["Some of these results are doubtful; see the notes after them."], "band_gap_eV": {"HSE06": 3.14, "DD-r²SCAN": 3.5, "HISS": 3.68, "r²SCAN": 2.61}, "level_above_valence_band_eV": {"HSE06": 2.53, "DD-r²SCAN": 2.71, "HISS": 2.92, "r²SCAN": 2.2}, "distance_between_the_minima_u½Å": {"HSE06": 1.6, "DD-r²SCAN": 1.53, "HISS": 2.53, "r²SCAN": 1.4}, "longest_move_of_an_atom_Å": {"HSE06": 0.13, "DD-r²SCAN": 0.12, "HISS": 0.2, "r²SCAN": 0.11}, "part_of_each_relaxation_energy_from_ions_beyond_the_cell_eV": 0.09, "states": [{"charge": 0, "net_spin_μB": 1, "structure_in_HSE06": "One F lies 0.84 Å from a 4-fold site of C, with 1 Si at 1.61 Å and 1 Ti at 2.03 Å. One Ti lies on a 4-fold site of Si, with 3 C at 1.98 to 2.08 Å and 1 F at 2.03 Å. Those two atoms are 2.03 Å apart.", "relaxation_energy_eV": {"HSE06": 0.49, "DD-r²SCAN": 0.5, "HISS": 0.64, "r²SCAN": 0.44}, "phonon_energy_meV": {"HSE06": 33, "DD-r²SCAN": 35, "HISS": 27, "r²SCAN": 37}, "Huang_Rhys_factor": {"HSE06": 13.0, "DD-r²SCAN": 12.0, "HISS": 21.0, "r²SCAN": 10.0}}, {"charge": -1, "net_spin_μB": 0, "structure_in_HSE06": "One F lies 0.87 Å from a 4-fold site of C, with 1 Si at 1.59 Å and 1 Ti at 2.04 Å. Those two atoms are 2.04 Å apart.", "relaxation_energy_eV": {"HSE06": 0.52, "DD-r²SCAN": 0.52, "HISS": 0.99, "r²SCAN": 0.43}, "phonon_energy_meV": {"HSE06": 41, "DD-r²SCAN": 42, "HISS": 39, "r²SCAN": 41}, "Huang_Rhys_factor": {"HSE06": 11.0, "DD-r²SCAN": 11.0, "HISS": 24.0, "r²SCAN": 9.1}}], "electron_capture": {"reaction": "F_C–Ti_Si(0) + e⁻ → F_C–Ti_Si(-1)", "centre": "neutral", "energy_released_eV": {"HSE06": 0.61, "DD-r²SCAN": 0.79, "HISS": 0.76, "r²SCAN": 0.41}, "barrier_on_the_curves_eV": {"HSE06": 0.0, "DD-r²SCAN": 0.03, "HISS": 0.01, "r²SCAN": 0.0}, "Marcus's_barrier_eV": {"HSE06": 0.0, "DD-r²SCAN": 0.04, "HISS": 0.0, "r²SCAN": 0.0}, "emitted_light_eV": {"HSE06": 0.09, "DD-r²SCAN": 0.28}, "absorbed_light_that_frees_the_carrier_eV": {"HSE06": 1.1, "DD-r²SCAN": 1.29, "HISS": 1.4, "r²SCAN": 0.85}, "direct_multiphonon_cross_section_at_300_K_cm²": {"HSE06": 6.1e-16, "DD-r²SCAN": 3e-16, "HISS": 6.2e-16, "r²SCAN": 5.3e-16}, "its_range_among_the_hybrids_in_decades": 0.3, "in_HSE06": {"coupling_eV_per_u½Å": 0.012, "coupling_taken_at": "F_C–Ti_Si(-1)", "Sommerfeld_factor_at_300_K": 1.0, "coefficient_at_300_K_cm³_per_s": 1.2e-08, "cross_section_cm²": {"150 K": 9.2e-16, "450 K": 4.5e-16}, "its_activation_energy_near_300_K_eV": -0.02}}, "hole_capture": {"reaction": "F_C–Ti_Si(-1) + h⁺ → F_C–Ti_Si(0)", "centre": "attractive", "energy_released_eV": {"HSE06": 2.53, "DD-r²SCAN": 2.71, "HISS": 2.92, "r²SCAN": 2.2}, "barrier_on_the_curves_eV": {"HSE06": "over 2.5", "DD-r²SCAN": "over 2.5", "HISS": "over 2.5"}, "Marcus's_barrier_eV": {"HSE06": 2.01, "DD-r²SCAN": 2.41, "HISS": 1.36, "r²SCAN": 1.79}, "emitted_light_eV": {"HSE06": 2.04, "DD-r²SCAN": 2.22, "HISS": 2.28, "r²SCAN": 1.76}, "its_width_at_0_K_eV": {"HSE06": 0.38, "DD-r²SCAN": 0.39, "HISS": 0.38, "r²SCAN": 0.37}, "absorbed_light_that_frees_the_carrier_eV": {"HSE06": 3.06, "DD-r²SCAN": 3.23}, "doubts_on_the_cross_section": "In HSE06 the capture releases over three times its relaxation energy, where one vibration gives far too little, and other routes usually take over. An attractive centre often captures much faster through its hydrogen-like states.", "direct_multiphonon_cross_section_at_300_K_cm²": {"HSE06": "under 1e-24", "DD-r²SCAN": "under 1e-24", "HISS": "under 1e-24", "r²SCAN": "under 1e-24"}, "in_HSE06": {"coupling_eV_per_u½Å": 0.011, "coupling_taken_at": "F_C–Ti_Si(0)", "Sommerfeld_factor_at_300_K": 13.0}}, "agreement_between_methods": {"the_level_lies": {"in the gap's upper half": "HSE06, DD-r²SCAN, HISS and r²SCAN"}, "the_lower_barrier_on_the_curves_is": {"the electron's": "HSE06, DD-r²SCAN, HISS and r²SCAN"}, "the_electron's_capture_is": {"inverted": "HSE06 and DD-r²SCAN", "not inverted": "HISS and r²SCAN"}, "the_hole's_capture_is": {"inverted": "HSE06, DD-r²SCAN, HISS and r²SCAN"}, "range_of_λ_among_the_hybrids_as_percent_of_its_mean": 51}, "atoms_in_HSE06": {"orbital_that_takes_the_carrier": "By Löwdin's projections at x = 0.5 and one k-point, which can make like atoms differ, it has 34% on Ti1 (mostly d), 16% on Si3 (mostly p) and 15% on Si2 (mostly p), and 6% on the half of the atoms that is furthest from the defect.", "bonds_and_near_distances_that_change_most_Å_from_0_to_-1": ["Si3–C7 1.906 → 1.973", "C6–Si2 1.907 → 1.972", "C2–Ti1 2.077 → 2.132", "C3–Ti1 2.077 → 2.132", "Si5–C5 1.899 → 1.857", "Si4–C4 1.900 → 1.860"], "columns": "atom | place at x = 0, in Å from the defect's middle | move to x = 1, in Å | moments at x = 0 and 1, in μB | Bader charges likewise", "nearest_atoms": ["F1 | 0.58 -0.34 -0.76 | 0.10 -0.01 -0.04 | 0.05 0.00 | -0.95 -0.95", "Ti1 | -0.58 0.34 0.76 | 0.10 -0.06 0.00 | 0.54 0.00 | 1.77 1.75", "Si1 | 0.74 -0.43 -2.36 | 0.01 0.00 -0.03 | 0.00 0.00 | 3.00 3.00", "C1 | -0.73 0.42 2.74 | 0.01 0.00 0.00 | 0.00 0.00 | -2.65 -2.67", "C2 | -0.74 2.27 0.01 | 0.02 -0.01 0.00 | 0.01 0.00 | -2.67 -2.71", "C3 | -2.33 -0.50 0.01 | 0.02 -0.02 0.00 | 0.01 0.00 | -2.67 -2.71", "Si2 | 2.30 0.41 0.85 | -0.09 0.08 0.02 | 0.08 0.00 | 2.06 1.84", "Si3 | 0.79 -2.20 0.84 | -0.12 0.04 0.01 | 0.08 0.00 | 2.06 1.82", "C4 | 2.30 2.17 0.06 | 0.04 0.07 -0.01 | 0.03 0.00 | -2.82 -2.85", "C5 | -0.73 -3.08 0.06 | -0.04 -0.08 -0.01 | 0.03 0.00 | -2.82 -2.86", "C6 | 3.81 -0.46 0.07 | -0.05 0.03 0.01 | 0.00 0.00 | -2.83 -2.81", "C7 | 2.29 -3.08 0.07 | -0.05 0.02 0.01 | 0.00 0.00 | -2.83 -2.81", "Si4 | 3.84 3.08 0.68 | 0.01 0.03 -0.01 | 0.01 0.00 | 2.84 2.86", "Si5 | -0.75 -4.88 0.68 | -0.02 -0.03 -0.01 | 0.01 0.00 | 2.84 2.85"]}, "curves_in_HSE06": {"columns": "x | Q in u½Å | the cell's energy in eV above its own minimum, of F_C–Ti_Si(0) | of F_C–Ti_Si(-1). Brackets mark a point that the curve leaves out, as one charge's electrons are changing their state there or before it, and a dash one that wasn't obtained.", "points": ["-3.07 | -4.89 | 2.606 | –", "-2.57 | -4.09 | 1.705 | –", "-1.47 | -2.34 | 0.507 | (1.856)", "-0.63 | -1.00 | 0.113 | 1.042", "0.00 | 0.00 | 0.000 | 0.436", "0.25 | 0.40 | 0.022 | 0.255", "0.50 | 0.80 | 0.092 | 0.118", "0.75 | 1.20 | 0.218 | 0.031", "1.00 | 1.60 | 0.405 | 0.000", "1.54 | 2.46 | 1.043 | 0.159", "2.04 | 3.26 | 1.940 | 0.621", "2.53 | 4.04 | 3.129 | 1.417", "3.03 | 4.84 | 4.659 | 2.612"]}, "host_crystal": {"primitive_cell_Å": ["3.0779 0.0000 0.0000", "-1.5390 2.6655 0.0000", "0.0000 0.0000 10.0772"], "supercell_matrix": [[0, 4, 0], [2, -1, -1], [-5, -2, 0]], "nearest_image_Å": 12.3, "means_over_directions_in_r²SCAN": {"optical_permittivity": 6.64, "static_permittivity": 10.0, "mean_longitudinal_optical_phonon_meV": 121}, "masses_of_one_band_and_valley_in_HSE06": {"electron": {"density_of_states": 0.35, "harmonic_mean": 0.34}, "hole": {"density_of_states": 1.6, "harmonic_mean": 0.68}}}, "notes_on_the_results": {"notes_with_values_in_HSE06_unless_they_name_another_method": ["At the other charge's structure F_C–Ti_Si(-1) has a lower electronic state than the one whose values are given: by 0.05 eV in DD-r²SCAN (net spin 0 μB) and 0.46 eV in HISS (net spin 2 μB)."]}, "run_times": ["HSE06 relaxation and search for lower electronic states in our DFT code, 3 runs (160 atoms): 34 to 45 s each on one H100.", "HSE06 in our DFT code: both charges' relaxations, the points of both curves, and the searches for lower electronic states (160 atoms): 372 s on one H100.", "HSE06 relaxation of the perfect supercell, and band edges in the primitive cell, in our DFT code (160 atoms): 17 s on one H200.", "HSE06 electron–phonon couplings with the band edges in our DFT code (160 atoms): 205 s on one H100.", "DD-r²SCAN in our DFT code: both charges' relaxations, the points of both curves, and the searches for lower electronic states (160 atoms): 526 s on one H100.", "DD-r²SCAN relaxation of the perfect supercell, and band edges in the primitive cell, in our DFT code (160 atoms): 17 s on one H200.", "HISS in our DFT code: both charges' relaxations, the points of both curves, and the searches for lower electronic states (160 atoms): 533 s on one H100.", "HISS relaxation of the perfect supercell, and band edges in the primitive cell, in our DFT code (160 atoms): 24 s on one H200.", "r²SCAN in our DFT code: both charges' relaxations, the points of both curves, and the searches for lower electronic states (160 atoms): 2,349 s on 32 vCPUs (Intel Xeon 6975P-C).", "r²SCAN relaxation of the perfect supercell, and band edges in the primitive cell, in our DFT code (160 atoms): 28 s on 32 vCPUs (AMD EPYC)."]}